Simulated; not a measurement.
{"pair": "Cr–Br", "atomic_numbers": [24, 35], "series": ["Short-range repulsion between Cr and another atom", "Short-range repulsion between Br and another atom"], "about": "The energy of two neutral atoms as they're pushed together, over that of the separate atoms in the same method. It sets how an ion scatters and slows in plasma etching, sputtering and implantation. Each value is that of the lowest electronic state found with the nuclei at rest. A real collision can be too fast to stay in that state, and can eject electrons, and in a solid the neighbours change the last few eV.", "method": "All-electron calculations in PySCF, spin-unrestricted, with scalar relativity (spin-free X2C), Gaussian nuclei, density fitting and no spin–orbit coupling. The basis is Dyall's uncontracted all-electron triple-zeta one, to which we added even-tempered diffuse functions, and d and f functions in its gaps. It has no counterpoise correction. Of the functionals, r²SCAN is the main one, and only ωB97M-V has a term for dispersion.", "search": "At each distance r²SCAN searched the spins and the numbers of filled σ, π, δ and φ orbitals, in the like double-zeta basis, with real orbitals and the symmetry C2v. It moved one electron at a time, tried the neighbouring distances' configurations and orbitals, and tried opposite spins on the two atoms. The other methods ranked up to twelve of its configurations within 2 eV of its lowest, in that basis. Its own lowest few and each of theirs were then run in the triple-zeta basis, where each method gives its lowest. They all start from r²SCAN's orbitals, so they can miss a state that it puts higher or lacks, as where Hartree–Fock would part the two spins further, or slide into another of the same symmetry. No solution's stability was tested, so one may be a saddle point, and too high. For each free atom, up to eight within 2 eV were run in every method. A d-block atom was also run from every high-spin filling of its s and d orbitals, and of their hybrids. Under about 100 eV, Hartree–Fock then made a like search of its own for the pair, and gives the lower of its two results. MP2 and CCSD(T) weren't run on that search's states.", "correlated_methods": "CCSD(T) is unrestricted MP2 in the triple-zeta basis, plus the difference between CCSD(T) and MP2 in the double-zeta one, without its highest empty orbitals. For the pair it's the lowest over the configurations that are lowest in r²SCAN, ωB97M-V or MP2. A run with an amplitude over 0.6 has broken down, and isn't counted, for the pair or for an atom. CCSD(T) also needs the same Hartree–Fock determinant in both bases. So under 100 eV it isn't given where a jump in the difference between their MP2 correlation energies suggests otherwise, as at about 0.2% of points. MP2 and CCSD(T) correlate the outer 31 of the 59 electrons, and are given only at distances where a gap still lies between those and the rest. In MP2 tests of four heavy pairs that freeze shallow shells, that raised the repulsion by up to 4% at 20 to 110 eV, and by up to 16% at a few eV.", "formulas": "ZBL, Kr–C and Molière aren't calculations of this pair. They're the general screened Coulomb formulas that simulators of sputtering and implantation use, with the last two on Firsov's screening length, as in SDTrimSP's manual (Mutzke et al., report IPP 2019-02).", "numerical_checks": "A sample of 89 pairs was searched again, about twice as widely. Atoms with open d shells are the hardest to search, and there is one such atom in 39 of those pairs, and two in 14. Of the sample's 1845 distances, the second search was over 0.05 eV lower at 5 (at worst by 0.08 eV, for Mg–La at 2.2 Å, or 4% of its energy of 2.11 eV), and the first at 4 (at worst by 0.12 eV, for Br–Zr at 2 Å, or 7.1% of its energy of -1.67 eV). At 24 test geometries of 12 pairs, a much finer grid, exact integrals on the same density, and dropping fewer nearly dependent functions each moved r²SCAN's repulsion by at most 0.004 eV, and at most 0.7%.", "lab_check": "This sort of pair hasn't been checked against measurements, which we have only for pairs of noble gases. Pairs of noble gases missed our check against 26 curves of 14 pairs, which were fitted to the scattering of fast beams between 1954 and 1974, and mostly come from one review (Leonas, Sov. Phys. Usp. 15, 266 (1973)). At the middles of those curves, from 0.4 to 78 eV, r²SCAN's closest approach is off by a mean 5.4% (the mark was 5%, the signed mean is +3.7% and the worst 13%), CCSD(T)'s by 5.4% and the ZBL formula's by 9.7%. In its changes between pairs, of a mean 0.61 Å, r²SCAN is off by 21% (the mark was a third), with the right sign in 219 of the 222 over 0.1 Å.", "doubts": ["Some of these results are doubtful; see the notes after them."], "free_atoms_in_r²SCAN": {"Cr": {"spin": 6, "highest_filled_level_eV": -3.82}, "Br": {"spin": 1, "highest_filled_level_eV": -7.75}}, "energies_eV": [{"distance_Å": 0.25, "r²SCAN": 8857.2, "LDA": 8836.2, "PBE0": 8852.7, "ωB97M-V": 8856.9, "Hartree–Fock": 8866.8, "ZBL": 8968.6, "Kr–C": 8932.2, "Molière": 8901.8}, {"distance_Å": 0.3, "r²SCAN": 5798.1, "LDA": 5780.3, "PBE0": 5794.1, "ωB97M-V": 5798.0, "Hartree–Fock": 5805.7, "ZBL": 5831.0, "Kr–C": 5857.5, "Molière": 6032.7}, {"distance_Å": 0.35, "r²SCAN": 4004.6, "LDA": 3989.5, "PBE0": 4002.1, "ωB97M-V": 4005.0, "Hartree–Fock": 4015.1, "ZBL": 3955.9, "Kr–C": 3999.1, "Molière": 4279.3}, {"distance_Å": 0.4, "r²SCAN": 2721.3, "LDA": 2709.8, "PBE0": 2718.9, "ωB97M-V": 2721.3, "Hartree–Fock": 2726.1, "MP2": 2722.0, "CCSD(T)": 2722.5, "ZBL": 2774.6, "Kr–C": 2815.4, "Molière": 3135.2}, {"distance_Å": 0.45, "r²SCAN": 1904.6, "LDA": 1895.3, "PBE0": 1902.9, "ωB97M-V": 1904.7, "Hartree–Fock": 1908.4, "MP2": 1904.3, "CCSD(T)": 1904.8, "ZBL": 1998.9, "Kr–C": 2031.4, "Molière": 2351.4}, {"distance_Å": 0.5, "r²SCAN": 1378.0, "LDA": 1370.2, "PBE0": 1376.8, "ωB97M-V": 1378.4, "Hartree–Fock": 1381.7, "MP2": 1377.5, "CCSD(T)": 1378.1, "ZBL": 1472.0, "Kr–C": 1495.8, "Molière": 1794.3}, {"distance_Å": 0.6, "r²SCAN": 785.3, "LDA": 779.0, "PBE0": 784.9, "ωB97M-V": 785.9, "Hartree–Fock": 790.9, "MP2": 784.7, "CCSD(T)": 785.8, "ZBL": 840.5, "Kr–C": 851.9, "Molière": 1083.8}, {"distance_Å": 0.7, "r²SCAN": 476.1, "LDA": 471.0, "PBE0": 476.2, "ωB97M-V": 477.1, "Hartree–Fock": 482.7, "MP2": 475.4, "CCSD(T)": 476.9, "ZBL": 505.7, "Kr–C": 510.8, "Molière": 676.9}, {"distance_Å": 0.8, "r²SCAN": 294.4, "LDA": 289.9, "PBE0": 294.6, "ωB97M-V": 295.2, "Hartree–Fock": 301.3, "MP2": 293.4, "CCSD(T)": 295.1, "ZBL": 316.2, "Kr–C": 318.4, "Molière": 432.5}, {"distance_Å": 0.9, "r²SCAN": 182.6, "LDA": 178.5, "PBE0": 182.8, "ωB97M-V": 183.2, "Hartree–Fock": 189.6, "MP2": 181.3, "CCSD(T)": 183.1, "ZBL": 203.8, "Kr–C": 204.5, "Molière": 280.9}, {"distance_Å": 1.0, "r²SCAN": 115.2, "LDA": 111.2, "PBE0": 115.6, "ωB97M-V": 115.8, "Hartree–Fock": 121.0, "MP2": 113.7, "CCSD(T)": 115.6, "ZBL": 134.5, "Kr–C": 134.3, "Molière": 184.8}, {"distance_Å": 1.1, "r²SCAN": 73.94, "LDA": 70.83, "PBE0": 74.04, "ωB97M-V": 74.22, "Hartree–Fock": 78.55, "MP2": 72.35, "CCSD(T)": 74.02, "ZBL": 90.7, "Kr–C": 89.76, "Molière": 122.8}, {"distance_Å": 1.2, "r²SCAN": 47.79, "LDA": 44.89, "PBE0": 47.91, "ωB97M-V": 47.9, "Hartree–Fock": 52.14, "MP2": 47.01, "CCSD(T)": 47.77, "ZBL": 62.27, "Kr–C": 60.81, "Molière": 82.32}, {"distance_Å": 1.3, "r²SCAN": 30.38, "LDA": 27.86, "PBE0": 30.59, "ωB97M-V": 30.5, "Hartree–Fock": 34.83, "MP2": 29.83, "CCSD(T)": 30.44, "ZBL": 43.46, "Kr–C": 41.64, "Molière": 55.56}, {"distance_Å": 1.4, "r²SCAN": 18.89, "LDA": 16.84, "PBE0": 19.19, "ωB97M-V": 19.15, "Hartree–Fock": 22.95, "MP2": 18.64, "CCSD(T)": 19.14, "ZBL": 30.79, "Kr–C": 28.76, "Molière": 37.72}, {"distance_Å": 1.5, "r²SCAN": 11.14, "LDA": 9.436, "PBE0": 11.42, "ωB97M-V": 11.61, "Hartree–Fock": 14.73, "MP2": 11.0, "CCSD(T)": 11.42, "ZBL": 22.12, "Kr–C": 20.0, "Molière": 25.74}, {"distance_Å": 1.6, "r²SCAN": 5.897, "LDA": 4.424, "PBE0": 6.143, "ωB97M-V": 6.282, "Hartree–Fock": 9.024, "MP2": 5.774, "CCSD(T)": 6.128, "ZBL": 16.1, "Kr–C": 13.99, "Molière": 17.64}, {"distance_Å": 1.8, "r²SCAN": -0.001, "LDA": -1.085, "PBE0": 0.189, "ωB97M-V": 0.231, "Hartree–Fock": 2.331, "MP2": -0.07, "CCSD(T)": 0.152, "ZBL": 8.819, "Kr–C": 6.936, "Molière": 8.383}, {"distance_Å": 2.0, "r²SCAN": -2.493, "LDA": -3.296, "PBE0": -2.345, "ωB97M-V": -2.373, "Hartree–Fock": -0.74, "MP2": -2.293, "CCSD(T)": -2.31, "ZBL": 5.024, "Kr–C": 3.489, "Molière": 4.033}], "closest_approach": {"about": "The turning point of a head-on collision with that energy in the centre-of-mass frame, by interpolating each method's energies.", "values": [{"energy_eV": 1, "distance_Å": {"r²SCAN": 1.751, "LDA": 1.702, "PBE0": 1.76, "ωB97M-V": 1.763, "Hartree–Fock": 1.862, "MP2": 1.746, "CCSD(T)": 1.758, "ZBL": 2.639, "Kr–C": 2.372, "Molière": 2.389}, "formulas'_errors_in_%_of_r²SCAN's_distance": {"ZBL": 50.7, "Kr–C": 35.4, "Molière": 36.4}, "of_the_methods_but_Hartree–Fock": {"spread_in_%_of_r²SCAN's_distance": 3.5, "against_ZBL": "all stop the atoms closer together"}}, {"energy_eV": 3, "distance_Å": {"r²SCAN": 1.678, "LDA": 1.638, "PBE0": 1.685, "ωB97M-V": 1.688, "Hartree–Fock": 1.773, "MP2": 1.673, "CCSD(T)": 1.683, "ZBL": 2.194, "Kr–C": 2.044, "Molière": 2.082}, "formulas'_errors_in_%_of_r²SCAN's_distance": {"ZBL": 30.8, "Kr–C": 21.9, "Molière": 24.1}, "of_the_methods_but_Hartree–Fock": {"spread_in_%_of_r²SCAN's_distance": 3.0, "against_ZBL": "all stop the atoms closer together"}}, {"energy_eV": 10, "distance_Å": {"r²SCAN": 1.519, "LDA": 1.491, "PBE0": 1.523, "ωB97M-V": 1.527, "Hartree–Fock": 1.581, "MP2": 1.516, "CCSD(T)": 1.523, "ZBL": 1.757, "Kr–C": 1.695, "Molière": 1.752}, "formulas'_errors_in_%_of_r²SCAN's_distance": {"ZBL": 15.7, "Kr–C": 11.6, "Molière": 15.4}, "of_the_methods_but_Hartree–Fock": {"spread_in_%_of_r²SCAN's_distance": 2.4, "against_ZBL": "all stop the atoms closer together"}}, {"energy_eV": 30, "distance_Å": {"r²SCAN": 1.303, "LDA": 1.285, "PBE0": 1.304, "ωB97M-V": 1.304, "Hartree–Fock": 1.336, "MP2": 1.299, "CCSD(T)": 1.303, "ZBL": 1.408, "Kr–C": 1.388, "Molière": 1.46}, "formulas'_errors_in_%_of_r²SCAN's_distance": {"ZBL": 8.1, "Kr–C": 6.6, "Molière": 12.1}, "of_the_methods_but_Hartree–Fock": {"spread_in_%_of_r²SCAN's_distance": 1.5, "against_ZBL": "all stop the atoms closer together"}}, {"energy_eV": 100, "distance_Å": {"r²SCAN": 1.032, "LDA": 1.023, "PBE0": 1.032, "ωB97M-V": 1.033, "Hartree–Fock": 1.044, "MP2": 1.028, "CCSD(T)": 1.032, "ZBL": 1.075, "Kr–C": 1.073, "Molière": 1.151}, "formulas'_errors_in_%_of_r²SCAN's_distance": {"ZBL": 4.2, "Kr–C": 4.0, "Molière": 11.6}, "of_the_methods_but_Hartree–Fock": {"spread_in_%_of_r²SCAN's_distance": 0.9, "against_ZBL": "all stop the atoms closer together"}}, {"energy_eV": 300, "distance_Å": {"r²SCAN": 0.796, "LDA": 0.793, "PBE0": 0.796, "ωB97M-V": 0.797, "Hartree–Fock": 0.801, "MP2": 0.795, "CCSD(T)": 0.797, "ZBL": 0.812, "Kr–C": 0.813, "Molière": 0.885}, "formulas'_errors_in_%_of_r²SCAN's_distance": {"ZBL": 2.0, "Kr–C": 2.1, "Molière": 11.1}, "of_the_methods_but_Hartree–Fock": {"spread_in_%_of_r²SCAN's_distance": 0.5, "against_ZBL": "all stop the atoms closer together"}}, {"energy_eV": 1000, "distance_Å": {"r²SCAN": 0.555, "LDA": 0.554, "PBE0": 0.555, "ωB97M-V": 0.555, "Hartree–Fock": 0.556, "MP2": 0.555, "CCSD(T)": 0.555, "ZBL": 0.568, "Kr–C": 0.57, "Molière": 0.617}, "formulas'_errors_in_%_of_r²SCAN's_distance": {"ZBL": 2.3, "Kr–C": 2.8, "Molière": 11.1}, "of_the_methods_but_Hartree–Fock": {"spread_in_%_of_r²SCAN's_distance": 0.2, "against_ZBL": "all stop the atoms closer together"}}, {"energy_eV": 3000, "distance_Å": {"r²SCAN": 0.3871, "LDA": 0.3866, "PBE0": 0.387, "ωB97M-V": 0.3871, "Hartree–Fock": 0.3874, "ZBL": 0.3886, "Kr–C": 0.3907, "Molière": 0.4074}, "formulas'_errors_in_%_of_r²SCAN's_distance": {"ZBL": 0.4, "Kr–C": 0.9, "Molière": 5.2}, "of_the_methods_but_Hartree–Fock": {"spread_in_%_of_r²SCAN's_distance": 0.1, "against_ZBL": "all stop the atoms closer together"}}]}, "momentum_transfer_cross_section": {"about": "The classical scattering integral of 1 − cos θ over the impact area, at that energy in the centre-of-mass frame, by our own quadrature. A calculated curve counts only where it's positive, so the pair's attraction is left out. The nuclear stopping is the energy that the moving atom loses to one at rest, integrated over the impact area, and so is that area times half its loss in a head-on collision. It's for the elements' mean masses, and leaves out electronic stopping.", "values": [{"energy_eV": 100, "area_Å²": {"r²SCAN": 3.93, "LDA": 3.86, "PBE0": 3.93, "ωB97M-V": 3.93, "Hartree–Fock": 4.04, "MP2": 3.9, "CCSD(T)": 3.93, "ZBL": 4.28, "Kr–C": 4.25, "Molière": 4.83}, "formulas'_errors_in_%_of_r²SCAN's_area": {"ZBL": 9.0, "Kr–C": 8.2, "Molière": 22.8}, "nuclear_stopping": {"Cr on Br": {"energy_in_the_laboratory_eV": 165, "eV_Å²": {"r²SCAN": 310.0, "ZBL": 338.0}}, "Br on Cr": {"energy_in_the_laboratory_eV": 254, "eV_Å²": {"r²SCAN": 476.0, "ZBL": 519.0}}}}, {"energy_eV": 300, "area_Å²": {"r²SCAN": 2.4, "LDA": 2.38, "PBE0": 2.4, "ωB97M-V": 2.4, "Hartree–Fock": 2.44, "MP2": 2.39, "CCSD(T)": 2.4, "ZBL": 2.51, "Kr–C": 2.52, "Molière": 2.96}, "formulas'_errors_in_%_of_r²SCAN's_area": {"ZBL": 4.7, "Kr–C": 5.1, "Molière": 23.3}, "nuclear_stopping": {"Cr on Br": {"energy_in_the_laboratory_eV": 495, "eV_Å²": {"r²SCAN": 568.0, "ZBL": 595.0}}, "Br on Cr": {"energy_in_the_laboratory_eV": 761, "eV_Å²": {"r²SCAN": 873.0, "ZBL": 914.0}}}}, {"energy_eV": 1000, "area_Å²": {"r²SCAN": 1.24, "LDA": 1.24, "PBE0": 1.24, "ωB97M-V": 1.24, "Hartree–Fock": 1.25, "MP2": 1.24, "CCSD(T)": 1.24, "ZBL": 1.28, "Kr–C": 1.3, "Molière": 1.53}, "formulas'_errors_in_%_of_r²SCAN's_area": {"ZBL": 3.5, "Kr–C": 4.3, "Molière": 23.5}, "nuclear_stopping": {"Cr on Br": {"energy_in_the_laboratory_eV": 1651, "eV_Å²": {"r²SCAN": 979.0, "ZBL": 1010.0}}, "Br on Cr": {"energy_in_the_laboratory_eV": 2537, "eV_Å²": {"r²SCAN": 1500.0, "ZBL": 1560.0}}}}, {"energy_eV": 3000, "area_Å²": {"r²SCAN": 0.613, "LDA": 0.611, "PBE0": 0.613, "ωB97M-V": 0.613, "Hartree–Fock": 0.613, "ZBL": 0.631, "Kr–C": 0.638, "Molière": 0.724}, "formulas'_errors_in_%_of_r²SCAN's_area": {"ZBL": 3.0, "Kr–C": 4.2, "Molière": 18.1}, "nuclear_stopping": {"Cr on Br": {"energy_in_the_laboratory_eV": 4952, "eV_Å²": {"r²SCAN": 1450.0, "ZBL": 1490.0}}, "Br on Cr": {"energy_in_the_laboratory_eV": 7610, "eV_Å²": {"r²SCAN": 2230.0, "ZBL": 2290.0}}}}]}, "electronic_states": {"about": "In r²SCAN. The screening is the energy as a share of the bare nuclei's repulsion. The spin is the excess of electrons with one spin over those with the other, or 2S. Where S² is well over S(S + 1), the determinant mixes several spin states, and its spin needn't be the true ground state's. Other methods' spins are given where their lowest configuration's differs. A dipole is positive if the second atom's end is. The next configuration's energy is over the lowest's, and is given only where one that was run lies within 1 eV. It has to differ in its numbers of σ, π, δ or φ electrons, or of doubly filled orbitals.", "values": [{"distance_Å": 0.25, "screening": 0.183, "electrons": "24 σ, 24 π, 11 δ", "spin": 1, "S²": 0.75, "highest_filled_level_eV": -2.48, "dipole_D": -0.25, "spin_in_other_methods": {"Hartree–Fock": 3}, "next_configuration_eV": 0.53, "starts_tried": 19}, {"distance_Å": 0.3, "screening": 0.144, "electrons": "25 σ, 24 π, 10 δ", "spin": 3, "S²": 3.75, "highest_filled_level_eV": -3.78, "dipole_D": 0.25, "next_configuration_eV": 0.94, "starts_tried": 21}, {"distance_Å": 0.35, "screening": 0.116, "electrons": "27 σ, 24 π, 8 δ", "spin": 1, "S²": 0.77, "highest_filled_level_eV": -2.62, "dipole_D": 2.14, "next_configuration_eV": 0.42, "starts_tried": 16}, {"distance_Å": 0.4, "screening": 0.09, "electrons": "27 σ, 24 π, 8 δ", "spin": 1, "S²": 0.76, "highest_filled_level_eV": -2.49, "dipole_D": 1.68, "next_configuration_eV": 0.4, "starts_tried": 9}, {"distance_Å": 0.45, "screening": 0.0709, "electrons": "27 σ, 24 π, 8 δ", "spin": 1, "S²": 0.76, "highest_filled_level_eV": -2.3, "dipole_D": 1.67, "next_configuration_eV": 0.03, "starts_tried": 8}, {"distance_Å": 0.5, "screening": 0.057, "electrons": "26 σ, 25 π, 8 δ", "spin": 1, "S²": 0.77, "highest_filled_level_eV": -2.2, "dipole_D": 2.69, "next_configuration_eV": 0.33, "starts_tried": 8}, {"distance_Å": 0.6, "screening": 0.039, "electrons": "26 σ, 25 π, 8 δ", "spin": 1, "S²": 0.76, "highest_filled_level_eV": -3.02, "dipole_D": 2.76, "starts_tried": 11}, {"distance_Å": 0.7, "screening": 0.0276, "electrons": "25 σ, 26 π, 8 δ", "spin": 3, "S²": 3.76, "highest_filled_level_eV": -4.69, "dipole_D": 1.96, "starts_tried": 12}, {"distance_Å": 0.8, "screening": 0.0195, "electrons": "25 σ, 26 π, 8 δ", "spin": 3, "S²": 3.76, "highest_filled_level_eV": -4.5, "dipole_D": 1.46, "next_configuration_eV": 0.68, "starts_tried": 12}, {"distance_Å": 0.9, "screening": 0.0136, "electrons": "25 σ, 26 π, 8 δ", "spin": 3, "S²": 3.76, "highest_filled_level_eV": -4.92, "dipole_D": 0.51, "starts_tried": 17}, {"distance_Å": 1.0, "screening": 0.00953, "electrons": "26 σ, 26 π, 7 δ", "spin": 3, "S²": 3.77, "highest_filled_level_eV": -4.35, "dipole_D": -0.05, "spin_in_other_methods": {"LDA": 1, "Hartree–Fock": 5}, "next_configuration_eV": 0.08, "starts_tried": 26}, {"distance_Å": 1.1, "screening": 0.00672, "electrons": "27 σ, 26 π, 6 δ", "spin": 5, "S²": 8.76, "highest_filled_level_eV": -4.58, "dipole_D": 0.3, "spin_in_other_methods": {"MP2": 1}, "next_configuration_eV": 0.15, "starts_tried": 23}, {"distance_Å": 1.2, "screening": 0.00474, "electrons": "27 σ, 26 π, 6 δ", "spin": 5, "S²": 8.76, "highest_filled_level_eV": -4.47, "dipole_D": -0.33, "spin_in_other_methods": {"LDA": 3, "PBE0": 3, "ωB97M-V": 3, "MP2": 1, "CCSD(T)": 3}, "next_configuration_eV": 0.08, "starts_tried": 23}, {"distance_Å": 1.3, "screening": 0.00327, "electrons": "27 σ, 26 π, 6 δ", "spin": 5, "S²": 8.77, "highest_filled_level_eV": -4.34, "dipole_D": -1.01, "spin_in_other_methods": {"LDA": 3, "PBE0": 3, "ωB97M-V": 3, "MP2": 3, "CCSD(T)": 3}, "next_configuration_eV": 0.16, "starts_tried": 19}, {"distance_Å": 1.4, "screening": 0.00219, "electrons": "27 σ, 26 π, 6 δ", "spin": 5, "S²": 8.77, "highest_filled_level_eV": -4.23, "dipole_D": -1.38, "spin_in_other_methods": {"LDA": 3, "ωB97M-V": 3, "MP2": 3, "CCSD(T)": 3}, "next_configuration_eV": 0.37, "starts_tried": 19}, {"distance_Å": 1.5, "screening": 0.00138, "electrons": "27 σ, 26 π, 6 δ", "spin": 5, "S²": 8.77, "highest_filled_level_eV": -4.21, "dipole_D": -1.66, "spin_in_other_methods": {"ωB97M-V": 3}, "next_configuration_eV": 0.62, "starts_tried": 17}, {"distance_Å": 1.6, "screening": 0.00078, "electrons": "27 σ, 26 π, 6 δ", "spin": 5, "S²": 8.77, "highest_filled_level_eV": -4.25, "dipole_D": -1.93, "next_configuration_eV": 0.9, "starts_tried": 16}, {"distance_Å": 1.8, "screening": -2.14e-07, "electrons": "27 σ, 26 π, 6 δ", "spin": 5, "S²": 8.78, "highest_filled_level_eV": -4.49, "dipole_D": -2.54, "starts_tried": 15}, {"distance_Å": 2.0, "screening": -0.000412, "electrons": "27 σ, 26 π, 6 δ", "spin": 5, "S²": 8.78, "highest_filled_level_eV": -4.79, "dipole_D": -3.28, "starts_tried": 14}]}, "convergence_with_the_basis": [{"distance_Å": 0.4, "r²SCAN_eV": {"double_zeta": 2749.2, "triple_zeta": 2721.3, "quadruple_zeta": 2719.5}, "triple_over_quadruple_in_%": 0.1}, {"distance_Å": 0.8, "r²SCAN_eV": {"double_zeta": 298.2, "triple_zeta": 294.4, "quadruple_zeta": 293.7}, "triple_over_quadruple_in_%": 0.2}, {"distance_Å": 1.3, "r²SCAN_eV": {"double_zeta": 30.55, "triple_zeta": 30.38, "quadruple_zeta": 30.35}, "triple_over_quadruple_in_%": 0.1}, {"distance_Å": 1.6, "r²SCAN_eV": {"double_zeta": 5.843, "triple_zeta": 5.897, "quadruple_zeta": 5.881}, "triple_over_quadruple_in_%": 0.3}], "against_VASP": {"about": "How close VASP's PAW files can come. These are other runs than those above: r²SCAN without spin and with Fermi smearing of 0.3 eV, for the pair and its atoms, so that both codes treat spin and occupations alike. The values are free energies. VASP had its PBE-made files, a cubic box of 11 Å and the stated cutoff. Its error is against PySCF with all electrons, and includes those of its frozen cores, its overlapping spheres, its cutoff and its box, and that of PySCF's basis. The box's reached 3.5% in tests with Cs, at 3 eV. VASP's error is given as a percentage only where the all-electron repulsion is over 3 eV. A null is a run that didn't converge or finish, as VASP's may not where its spheres overlap far.", "values": [{"distance_Å": 0.9, "all_electrons_eV": 178.7, "VASP_eV": {"Cr and Br at 400 eV": 93.83, "Cr_pv and Br at 400 eV": 120.4, "Cr_sv_GW and Br_GW at 900 eV": 131.9}, "error_in_%": {"Cr and Br at 400 eV": -47.5, "Cr_pv and Br at 400 eV": -32.7, "Cr_sv_GW and Br_GW at 900 eV": -26.2}}, {"distance_Å": 1.0, "all_electrons_eV": 110.7, "VASP_eV": {"Cr and Br at 400 eV": 67.83, "Cr_pv and Br at 400 eV": 78.49, "Cr_sv_GW and Br_GW at 900 eV": 84.84}, "error_in_%": {"Cr and Br at 400 eV": -38.7, "Cr_pv and Br at 400 eV": -29.1, "Cr_sv_GW and Br_GW at 900 eV": -23.3}}, {"distance_Å": 1.1, "all_electrons_eV": 70.05, "VASP_eV": {"Cr and Br at 400 eV": 49.97, "Cr_pv and Br at 400 eV": 53.24, "Cr_sv_GW and Br_GW at 900 eV": 56.37}, "error_in_%": {"Cr and Br at 400 eV": -28.7, "Cr_pv and Br at 400 eV": -24.0, "Cr_sv_GW and Br_GW at 900 eV": -19.5}}, {"distance_Å": 1.2, "all_electrons_eV": 43.76, "VASP_eV": {"Cr and Br at 400 eV": 36.05, "Cr_pv and Br at 400 eV": 36.0, "Cr_sv_GW and Br_GW at 900 eV": 37.3}, "error_in_%": {"Cr and Br at 400 eV": -17.6, "Cr_pv and Br at 400 eV": -17.7, "Cr_sv_GW and Br_GW at 900 eV": -14.8}}, {"distance_Å": 1.3, "all_electrons_eV": 26.75, "VASP_eV": {"Cr and Br at 400 eV": 24.43, "Cr_pv and Br at 400 eV": 23.55, "Cr_sv_GW and Br_GW at 900 eV": 24.13}, "error_in_%": {"Cr and Br at 400 eV": -8.7, "Cr_pv and Br at 400 eV": -12.0, "Cr_sv_GW and Br_GW at 900 eV": -9.8}}, {"distance_Å": 1.4, "all_electrons_eV": 15.67, "VASP_eV": {"Cr and Br at 400 eV": 15.33, "Cr_pv and Br at 400 eV": 14.58, "Cr_sv_GW and Br_GW at 900 eV": 14.83}, "error_in_%": {"Cr and Br at 400 eV": -2.1, "Cr_pv and Br at 400 eV": -6.9, "Cr_sv_GW and Br_GW at 900 eV": -5.4}}, {"distance_Å": 1.5, "all_electrons_eV": 8.361, "VASP_eV": {"Cr and Br at 400 eV": 8.592, "Cr_pv and Br at 400 eV": 8.121, "Cr_sv_GW and Br_GW at 900 eV": 8.175}, "error_in_%": {"Cr and Br at 400 eV": 2.8, "Cr_pv and Br at 400 eV": -2.9, "Cr_sv_GW and Br_GW at 900 eV": -2.2}}, {"distance_Å": 1.6, "all_electrons_eV": 3.546, "VASP_eV": {"Cr and Br at 400 eV": 3.834, "Cr_pv and Br at 400 eV": 3.567, "Cr_sv_GW and Br_GW at 900 eV": 3.525}, "error_in_%": {"Cr and Br at 400 eV": 8.1, "Cr_pv and Br at 400 eV": 0.6, "Cr_sv_GW and Br_GW at 900 eV": -0.6}}, {"distance_Å": 1.8, "all_electrons_eV": -1.589, "VASP_eV": {"Cr and Br at 400 eV": -1.471, "Cr_pv and Br at 400 eV": -1.536, "Cr_sv_GW and Br_GW at 900 eV": -1.589}}, {"distance_Å": 2.0, "all_electrons_eV": -3.521, "VASP_eV": {"Cr and Br at 400 eV": -3.506, "Cr_pv and Br at 400 eV": -3.479, "Cr_sv_GW and Br_GW at 900 eV": -3.512}}, {"distance_Å": 2.2, "all_electrons_eV": -4.004, "VASP_eV": {"Cr and Br at 400 eV": -4.008, "Cr_pv and Br at 400 eV": -3.961, "Cr_sv_GW and Br_GW at 900 eV": -3.987}}]}, "notes_on_the_results": {"doubts": ["At 1.1 Å a coupled-cluster amplitude is over 0.25, so one determinant describes the pair poorly, and MP2 and CCSD(T) are less sure there."]}, "run_times": ["a free atom's levels in PySCF, in r²SCAN and then Hartree–Fock, to choose its frozen core, 2 runs (1 atoms): 5 to 7 s each on 16 vCPUs (AMD EPYC).", "all-electron runs of a free atom in PySCF: a search of its configurations in r²SCAN, and then LDA, PBE0, ωB97M-V, Hartree–Fock, MP2 and CCSD(T), 2 runs (1 atoms): 13 to 36 s each on 16 vCPUs (AMD EPYC).", "all-electron runs of the pair at each distance in PySCF: a search of its configurations in r²SCAN, and then LDA, PBE0, ωB97M-V, Hartree–Fock, MP2 and CCSD(T) (2 atoms): 3,499 s on 32 vCPUs (AMD EPYC).", "a search of the pair's configurations, in all-electron Hartree–Fock in PySCF (2 atoms): 749 s on 16 vCPUs (AMD EPYC).", "all-electron runs of a free atom in PySCF, from each high-spin filling of its s and d orbitals: r²SCAN, LDA, PBE0, ωB97M-V, Hartree–Fock, MP2 and CCSD(T) (1 atoms): 90 s on 16 vCPUs (AMD EPYC).", "all-electron r²SCAN single points without spin in PySCF, of the pair and its atoms (2 atoms): 133 s on 16 vCPUs (Intel Xeon)."]}